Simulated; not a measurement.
{"formula": "Sc4Ni2RhAu", "space_group": "R-3m", "property": "orbital make-up of the electronic states", "method": {"name": "r²SCAN, with Löwdin's projections of the states", "program": "our DFT code", "known_error": "In our tests on 61 crystals, our DFT code and VASP agreed within 0.05 eV on a centre and 1 point on a share nine times in ten, but another choice of orbitals often changes a share by 10 to 60% of itself, and typically moves a centre by 0.1 eV, or by 0.3 for an early metal's d and 0.7 for a metal's p."}, "notes": ["Our DFT code projects the states on free atoms' orbitals, made orthogonal by Löwdin's method, and our own script averages over energy, so counts and shares are approximate.", "A shell's centre is the mean energy of the middle 80% of its filled states, over all its element's atoms, and its marks are the means around their 10% and 90% points. Its count includes its share of the bonds, so a formally empty shell has one too.", "Energies are from the Fermi level, and states are counted down to −12 eV, or −17 for Sc 3d. A shell may have gaps between its marks, so its centre is a mean and needn't be a level. Weight in a distant band can pull a mark far out, and the centre too.", "Densities of states are of both spins, and are converged to about 5%, except beside narrow peaks and in dips. Those at the Fermi level are averaged over about 0.1 eV, so beside a steep edge they take in its tail.", "The rest of the states lies in shells that aren't named, such as most elements' outer s, or in no orbital, as between the atoms. Most metals' empty p shells aren't projected on, so their neighbours' counts and shares take in part of that weight.", "The d shell of Sc is wide enough to take in part of the neighbours' states, so its weight in the filled states and at the Fermi level can be too high.", "These states are calculated without spin–orbit coupling, which would split Au 5d."], "structure": {"cell": {"a": 4.564, "c": 22.507}, "sites": [["Sc", "6c", 0, 0, 0.1211], ["Sc", "6c", 0, 0, 0.3723], ["Ni", "6c", 0, 0, 0.2532], ["Rh", "3a", 0, 0, 0], ["Au", "3b", 0, 0, 0.5]], "relaxed_in": "r²SCAN", "starting_structure": "a calculated one from the Alexandria database"}, "values": {"filled_shells": {"Sc 3d": {"electrons_per_atom": 1.9, "centre_eV": -2.28, "lower_mark_eV": -4.8, "upper_mark_eV": -0.4}, "Ni 3d": {"electrons_per_atom": 8.9, "centre_eV": -1.87, "lower_mark_eV": -2.7, "upper_mark_eV": -1.1}, "Rh 4d": {"electrons_per_atom": 8.4, "centre_eV": -2.95, "lower_mark_eV": -3.7, "upper_mark_eV": -1.6}, "Au 5d": {"electrons_per_atom": 9.5, "centre_eV": -5.57, "lower_mark_eV": -5.8, "upper_mark_eV": -4.7}}, "states_at_the_fermi_level_per_eV_per_atom": 0.62, "mean_states_per_eV_per_atom_in_ranges_from_the_fermi_level": {"−1.5 to 0 eV": 0.6, "−0.3 to 0 eV": 0.62, "0 to 0.3 eV": 0.6, "0 to 1.5 eV": 0.92}, "shares_at_the_fermi_level_percent": {"Sc 3d": 45, "Ni 3d": 20, "Rh 4d": 5, "Au 5d": 2, "the rest": 28}, "states_at_the_fermi_level_per_eV_per_atom_of_its_element": {"Sc 3d": 0.55, "Ni 3d": 0.49, "Rh 4d": 0.25, "Au 5d": 0.11}}, "ground_state": {"method": "r²SCAN", "program": "our DFT code", "energy_above_hull_meV_per_atom": 33, "magnetic_order": "none"}, "notes_on_the_results": {"notes": ["Within 1.5 eV of the Fermi level the density of states, per eV and atom and averaged over about 0.1 eV, is highest (1.32) at +1.45 eV. Within 1.5 eV of the Fermi level it is lowest (0.40) at −0.95 eV."]}, "run_times": {"this_property": ["Our DFT code, r²SCAN single point with density of states (8 atoms, 9×9×9 k-mesh, 17×17×17 k-mesh for the density of states): 29 s on 16 vCPUs (AMD EPYC)."]}}